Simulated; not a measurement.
{"formula": "Rb2MoCl2F4", "space_group": "C2/m", "property": "band gap", "method": {"name": "HSE06, without phonons or spin–orbit coupling", "program": "dft", "known_error": "In our one test on a magnet of a 4d or 5d metal HSE06's gap was about 2 eV wider than the measured one, and in 44 magnetic insulators of 3d metals it missed by 0.7 eV on average."}, "notes": ["Whether the gap is direct is judged in the zone of the magnetic cell, which is twice as large as the crystal's primitive cell and folds its bands.", "Excitations within a partly filled d shell can absorb light far below this gap.", "An atomic sphere holds only a third to three quarters of a 4d or 5d ion's spin.", "The remaining notes are on the crystal's structure and ground state.", "The gap in r²SCAN+U may be too narrow, but a U on Mo or W can also open a gap in a crystal that is really a metal.", "r²SCAN+U can choose the wrong magnetic order, or give one to a crystal that really has none."], "caution": "The crystal's structure or ground state is in some doubt; see the notes after the results.", "structure": {"cell": {"a": 12.188, "b": 6.234, "c": 5.16, "beta": 93.24}, "sites": [["Rb", "4i", 0.3597, 0, 0.3432], ["Mo", "2a", 0, 0, 0], ["Cl", "4i", 0.1828, 0, 0.8226], ["F", "8j", 0.0487, 0.2255, 0.2389]], "relaxed_in": "r²SCAN+U (U = 2.7 eV on Mo)", "starting_structure": "a calculated one, made by putting other elements into a structure from the Materials Project or the Crystallography Open Database and relaxing it with the learned potential PET-OMat"}, "values": {"band_gap_eV": 2.61, "gap_type": "direct", "least_direct_gap_eV": 2.61, "sizes_of_the_largest_moments_within_atomic_spheres_μB": {"Mo": 1.06}}, "ground_state": {"method": "r²SCAN+U", "program": "dft", "energy_above_hull_meV_per_atom": 0, "band_gap_eV": 2.28, "magnetic_order": "antiferromagnetic", "kind_of_order_is_decided_in_this_method": false}, "notes_on_the_results": {"notes": ["The remaining notes are on the crystal's structure and ground state.", "The magnetic order is undecided, since the lowest states are too close to rank with confidence.", "The gap depends on the order: in r²SCAN+U and on the same k-points, another state, with a net moment of 2.0 μB per formula unit, has a gap that is 0.12 eV narrower."]}, "run_times": {"this_property": ["HSE06 single point with band energies, 2 runs (18 atoms, 24 k-points, bands at 4 k-points, spin-polarised): 43 to 57 s each on 16 vCPUs (Intel Xeon).", "PBEsol+U single point, 2 runs (18 atoms, 8 k-points, spin-polarised): 8 to 10 s each on 4 vCPUs (Intel Xeon).", "PBEsol+U search for the lowest filling of the orbitals (18 atoms, 8 k-points, spin-polarised, light settings): 65 s on 4 vCPUs (Intel Xeon).", "Together these used 32 vCPU-minutes."]}}